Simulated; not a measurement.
{"formula": "Cd2Nb2O7", "space_group": "Fd-3m", "property": "spin–orbit splittings at the band edges", "method": {"name": "r²SCAN with spin–orbit coupling", "program": "dft", "known_error": "In our tests on 11 semiconductors with no atom heavier than tellurium, r²SCAN's split-off energies were typically 5% under the measured ones (in Carrier and Wei, arXiv:cond-mat/0403409), while its gaps are usually too narrow, and its spin splittings have had only one test against measurement (Sakano et al., arXiv:1205.3005)."}, "notes": ["The bands, and so the gap, were made self-consistent with spin–orbit coupling, with no atom moved.", "The crystal has an inversion, which with time reversal keeps every level twofold, so no band's spins are split.", "The remaining notes are on the crystal's structure and ground state.", "The gap in r²SCAN is typically 20 to 30% too narrow, by our tests."], "structure": {"origin_choice": 2, "cell": {"a": 10.389}, "sites": [["Cd", "16c", 0, 0, 0], ["Nb", "16d", 0.5, 0.5, 0.5], ["O", "8a", 0.125, 0.125, 0.125], ["O", "48f", 0.4317, 0.125, 0.125]], "relaxed_in": "r²SCAN", "starting_structure": "a measured one from the Crystallography Open Database"}, "values": {"r²SCAN_gap_without_the_coupling_eV": 2.57, "r²SCAN_gap_with_the_coupling_eV": 2.56, "valence_top_at": "L", "conduction_bottom_at": "Γ", "valence_spin_splitting_meV": 0, "valence_spin_splitting_coefficient_α_eV_Å": 0, "conduction_spin_splitting_meV": 0, "conduction_spin_splitting_coefficient_α_eV_Å": 0}, "ground_state": {"method": "r²SCAN", "program": "dft", "energy_above_hull_meV_per_atom": 13, "magnetic_order": "none"}, "notes_on_the_results": {"notes": ["Without the coupling, neither edge is a threefold level that lies clear of the other bands, so no split-off energy is given."]}, "run_times": {"this_property": ["r²SCAN+SOC single point with band energies (22 atoms, 3×3×3 k-mesh, with a search for the band edges over many further k-points): 11 s on 16 vCPUs (AMD EPYC)."]}}